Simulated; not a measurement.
{"formula": "Cs2ZnHfS4", "space_group": "Fddd", "property": "spin–orbit splittings at the band edges", "method": {"name": "r²SCAN with spin–orbit coupling", "program": "dft", "known_error": "In our tests on 11 semiconductors with no atom heavier than tellurium, r²SCAN's split-off energies were typically 5% under the measured ones (in Carrier and Wei, arXiv:cond-mat/0403409), while its gaps are usually too narrow, and its spin splittings have had only one test against measurement (Sakano et al., arXiv:1205.3005)."}, "notes": ["The bands, and so the gap, were made self-consistent with spin–orbit coupling, with no atom moved.", "The crystal has an inversion, which with time reversal keeps every level twofold, so no band's spins are split.", "Coordinates of k are in the reciprocal axes of the conventional cell.", "The remaining notes are on the crystal's structure and ground state.", "The gap in r²SCAN+rVV10 is typically 20 to 30% too narrow, by our tests."], "values": {"r²SCAN_gap_without_the_coupling_eV": 3.67, "r²SCAN_gap_with_the_coupling_eV": 3.66, "valence_top_at": "Γ", "conduction_bottom_at": "near k = (0.08, 1, 1)", "valence_spin_splitting_meV": 0, "valence_spin_splitting_coefficient_α_eV_Å": 0, "conduction_spin_splitting_meV": 0, "conduction_spin_splitting_coefficient_α_eV_Å": 0}, "structure": {"origin_choice": 2, "cell": {"a": 5.866, "b": 13.95, "c": 24.883}, "sites": [["Cs", "16g", 0.125, 0.125, 0.4478], ["Zn", "8a", 0.125, 0.125, 0.125], ["Hf", "8b", 0.125, 0.125, 0.625], ["S", "32h", 0.123, 0.2798, 0.3227]], "relaxed_in": "r²SCAN+rVV10", "starting_structure": "a calculated one from the Alexandria database"}, "ground_state": {"method": "r²SCAN+rVV10", "program": "dft", "energy_above_hull_meV_per_atom": 60, "magnetic_order": "none"}, "notes_on_the_results": {"notes": ["Without the coupling, neither edge is a threefold level that lies clear of the other bands, so no split-off energy is given."]}, "run_times": {"this_property": ["r²SCAN single point, 2 runs (16 atoms): 13 s (20 k-points) and 28 s (80 k-points) on 4 vCPUs (Intel Xeon).", "r²SCAN single point with band energies (16 atoms, 20 k-points, bands at 45 k-points): 14 s on 16 vCPUs (Intel Xeon).", "r²SCAN single point with band energies, 2 runs (16 atoms, 20 k-points): 13 s (bands at 8 k-points) and 20 s (bands at 15 k-points) on 4 vCPUs (Intel Xeon).", "r²SCAN+SOC single point with band energies (16 atoms, 20 k-points, with a search for the band edges over many further k-points): 20 s on 16 vCPUs (AMD EPYC).", "Together these used 14 vCPU-minutes."]}}